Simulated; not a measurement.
{"formula": "C10H6ClNO2", "space_group": "P2_1/c", "property": "relaxed structure and formation energy", "method": {"name": "r²SCAN+rVV10", "program": "dft", "known_error": "On molecular and organic crystals with hydrogen in our tests, none with a Hubbard U, it put 14 formation energies 0.1 eV per atom below their measured enthalpies, and made volumes 5% too small, on average. Its competing phases and elements may have used any of our builds. Put on one zero, their energies agreed within 0.13 meV per atom in nine of ten, but about one magnetic run in fifty ended in another state."}, "notes": ["The hull is built from a list of measured and predicted phases of these elements, in the same method. Most of those were relaxed by a learned potential and then loosely by DFT, which in a few left the potential's cell as it was.", "The formation energy leaves out zero-point energy, which matters with so much hydrogen.", "The cohesive energy is relative to free atoms, and not to free molecules.", "An organic compound can lie far above the hull and still keep, since its bonds change only over high barriers.", "The groups are judged by their atoms' distances, and leave out bonds to metals.", "A label such as C1 counts that element's sites, in the structure's order.", "The formation energy is relative to graphite, H₂ molecules, O₂ molecules, N₂ molecules and Cl₂ molecules.", "Our list of phases has no other structure of this formula, so none was compared.", "In a crystal of molecules, the gap in r²SCAN+rVV10 was typically 35 to 45% narrower than by G₀W₀ in our tests."], "structure": {"cell": {"a": 3.796, "b": 9.1, "c": 24.842, "beta": 96.7}, "sites": [["C", "4e", 0.0144, 0.2005, 0.1297], ["C", "4e", 0.0353, 0.1567, 0.6097], ["C", "4e", 0.1094, 0.082, 0.0986], ["C", "4e", 0.1018, 0.6747, 0.3172], ["C", "4e", 0.1458, 0.1324, 0.5591], ["C", "4e", 0.219, 0.1054, 0.0481], ["C", "4e", 0.2322, 0.2481, 0.0285], ["C", "4e", 0.2562, 0.7248, 0.783], ["C", "4e", 0.3092, 0.6935, 0.2387], ["C", "4e", 0.4649, 0.7285, 0.1892], ["H", "4e", 0.0339, 0.5631, 0.8667], ["H", "4e", 0.0917, 0.5293, 0.6135], ["H", "4e", 0.1647, 0.0216, 0.5439], ["H", "4e", 0.2895, 0.0131, 0.0242], ["H", "4e", 0.3245, 0.6112, 0.7906], ["H", "4e", 0.5288, 0.6544, 0.6845], ["O", "4e", 0.197, 0.5543, 0.2448], ["O", "4e", 0.4764, 0.1359, 0.3439], ["N", "4e", 0.0637, 0.5437, 0.2942], ["Cl", "4e", 0.3511, 0.2232, 0.4639]], "relaxed_in": "r²SCAN+rVV10", "before_relaxation": {"source": "a measured one from the Crystallography Open Database", "space_group": "P2_1/c", "cell": {"a": 3.953, "b": 9.337, "c": 25.268, "beta": 95.07}, "sites": [["C", "4e", 0.0096, 0.1971, 0.1303], ["C", "4e", 0.0339, 0.1645, 0.6116], ["C", "4e", 0.1009, 0.0844, 0.0984], ["C", "4e", 0.1105, 0.6698, 0.3174], ["C", "4e", 0.1447, 0.1384, 0.5619], ["C", "4e", 0.211, 0.1104, 0.0492], ["C", "4e", 0.2292, 0.248, 0.0312], ["C", "4e", 0.2433, 0.7339, 0.7814], ["C", "4e", 0.3121, 0.6867, 0.2398], ["C", "4e", 0.4559, 0.7197, 0.19], ["H", "4e", 0.0249, 0.588, 0.8675], ["H", "4e", 0.0873, 0.5093, 0.6105], ["H", "4e", 0.1616, 0.0451, 0.5496], ["H", "4e", 0.2731, 0.0346, 0.0283], ["H", "4e", 0.2759, 0.6358, 0.7858], ["H", "4e", 0.491, 0.6845, 0.682], ["O", "4e", 0.2304, 0.5492, 0.248], ["O", "4e", 0.4688, 0.1318, 0.3411], ["N", "4e", 0.0982, 0.5403, 0.2976], ["Cl", "4e", 0.3557, 0.2212, 0.4681]]}}, "values": {"formation_energy_eV_per_atom": -0.078, "energy_above_hull_meV_per_atom": 398, "cohesive_energy_eV_per_atom": 5.22, "band_gap_eV": 2.48, "gap_is_direct": true, "least_direct_gap_eV": 2.48, "density_g_per_cm3": 1.62, "volume_Å3_per_atom": 10.65, "magnetic_order": "none", "covalent_groups_of_non_metals_per_formula_unit": {"C10H6ClNO2": 1}, "dimensions_of_bonding": 0, "is_polar": false, "nearest_neighbours_Å": {"C–H": 1.08, "C–O": 1.22, "C–N": 1.32, "C–C": 1.36, "C–Cl": 1.74}, "neighbours": {"C1": "3 C (2 at 1.40 and 1 at 1.46 Å)", "C2, C3, C5, C6 and C8": "1 H at 1.08 Å and 2 C at 1.36 to 1.42 Å (C–C–C 104 to 121°)", "C4": "1 N at 1.32 Å and 2 C at 1.42 and 1.46 Å", "C7": "2 C at 1.39 Å (121° apart) and 1 Cl at 1.74 Å", "C9": "1 O at 1.35 Å and 2 C at 1.36 and 1.46 Å", "C10": "1 H at 1.10 Å, 1 O at 1.22 Å and 1 C at 1.46 Å (O–C–C 123°)", "H1, H2, H3, H4, H5 and H6": "1 C at 1.08 to 1.10 Å", "O1": "1 C at 1.35 Å and 1 N at 1.39 Å (C–O–N 109°)", "O2": "1 C at 1.22 Å", "N": "1 C at 1.32 Å and 1 O at 1.39 Å (C–N–O 107°)", "Cl": "1 C at 1.74 Å"}, "lowest_mixture_of_other_formulas": [{"formula": "C", "share_of_atoms": 0.475}, {"formula": "NH4Cl", "space_group": "P-43m", "share_of_atoms": 0.3, "formation_energy_eV_per_atom": -0.706, "structure_is_from": "the Materials Project"}, {"formula": "H2O", "space_group": "R-3", "share_of_atoms": 0.15, "formation_energy_eV_per_atom": -1.067, "structure_is_from": "the Materials Project"}, {"formula": "CO2", "space_group": "Pa-3", "share_of_atoms": 0.075, "formation_energy_eV_per_atom": -1.384, "structure_is_from": "the Materials Project"}], "energy_above_that_mixture_meV_per_atom": 398}, "measured": ["Measured at 298 K: a = 3.953 Å, b = 9.337 Å, c = 25.268 Å and β = 95.07° (Acta Crystallographica E, 2006; COD 2211117). The relaxed volume is 8.3% smaller. In the measured cell, the relaxed fractional coordinates put every atom but H within 0.16 Å of its measured place, and every H within 0.33 Å. A measured place of H is often rough, above all where it was found with X-rays, which hardly see H and put it too near the atom that it is bonded to."], "notes_on_the_results": {"notes": ["DFT reaches this structure both by itself and after a learned potential has taken the relaxation's first steps. No distortion of lower symmetry was looked for, except any that an order of spins or orbitals brings, so the crystal may be unstable against one.", "Its volume ends 8% smaller than in the measured structure from which it began. The calculation leaves out thermal and zero-point expansion.", "The strongest bonds, judged by their lengths, form separate C₁₀H₆O₂NCl groups, and the shortest contact between those is H–H at 2.12 Å. Between atoms other than H it is C–O at 3.10 Å.", "No moments survive from a start with parallel spins.", "The band gap is direct, at a point near k = (0.5, 0.29, 0). The valence bands are as high at the zone-boundary point k = (0.5, 0, 0), to within 0.01 eV. Here k is in the reciprocal axes of the conventional cell."]}, "run_times": {"relaxation_and_ground_state": ["The learned potential PET-MAD, first guess at the structure, which DFT may not use (80 atoms): 40 s on 4 vCPUs (AMD EPYC).", "r²SCAN+rVV10 single point, 2 runs (80 atoms, 12 k-points, spin-polarised): 22 to 28 s each on 16 vCPUs (Intel Xeon).", "r²SCAN+rVV10 relaxation, 5 runs (80 atoms): from 22 s (15 k-points, 13 steps) to 44 s (12 k-points, 18 steps) on 16 vCPUs, summing to 2.3 min.", "r²SCAN+rVV10 single point with band energies, 2 runs (80 atoms, 18 k-points): 23 s (bands at 20 k-points) and 28 s (bands at 50 k-points) on 16 vCPUs.", "Together these used 67 vCPU-minutes."]}}